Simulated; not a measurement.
{"subject": "A step of wet etching: the Si–N bond of Si(OH)₃–NH₂, attacked in water by acetic acid, with 3 further water molecules", "context": "The cluster is a free molecule that stands for one site of silicon nitride, with no lattice to hold it. The etchant is met in etchants and developers with acetic acid. Clusters and etchants are crossed systematically, so this needn't be a workable etch, and one step's rate isn't a film's etch rate.", "cluster_smiles": "O[Si:1](O)(O)[NH2:2]", "etchant_smiles": "[OH:3]C(C)=O", "numbered_atoms": "1 is the centre, 2 leaves it, and 3 or an atom like it attacks. Protons on N, O, S and halogens are free to move, so the names are of the starting forms.", "total_charge": 0, "method": {"search": "A learned potential (OrbMol-v2), with a correction for the solvent that we fitted to DFT, searched at random for the complexes, intermediates and saddles, with protons passing directly or by way of the other molecules. It kept only paths on which the named etchant breaks the named bond, though a water may bind the centre too, and which leave the cluster's other bonds whole. So an attack by another of the molecules, on another bond or on a capping group may be faster. Most of that search ran on a quicker network that we taught to copy the potential, which then refined the lowest. All structures are closed shells, so no path by way of radicals, or of the solid's own electrons and holes, was searched.", "structures_and_vibrations": "B3LYP-D4 in PySCF, in a C-PCM continuum of water with SMD's radii (but at least 2 Å for metals), then converged the lowest candidates, followed each saddle downhill to both its ends by relaxations in short steps, and gave the vibrations, by differences of its forces. Its basis is def2-SVP on H to F, and def2-TZVP on heavier atoms without the main groups' f functions, with diffuse functions on N, chalcogens and halogens. Every structure, vibration and energy here is from DFT or beyond. ", "energies": "Final energies are single points by PySCF, in the def2-TZVPD basis with density fitting, in SMD's continuum of water at 25 °C, with SMD18's radii for Br and I and at least 2 Å for each metal. Elements past Kr have def2's scalar-relativistic core potentials, and there is no other relativity, no spin–orbit coupling and no counterpoise correction. The second continuum is C-PCM, with 1.2 times the van der Waals radii (1.32 Å for H, and at least 2.4 Å for metals) and no surface tensions. The values in a vacuum are on the same structures. There most ions with two or more negative charges don't bind their last electrons, which only the basis holds in. CCSD(T) is a composite estimate of its basis limit in a vacuum, with ωB97M-V's solvation energy added: Hartree–Fock in quadruple zeta, MP2's correlation extrapolated from triple and quadruple zeta (both by PySCF), and Psi4's DLPNO-CCSD(T) less its local MP2 in triple zeta, with its normal cut-offs, but for a tight one on pairs and looser ones on triples. The bases are jun-cc-pV(n+d)Z for H, B to F and Al to Cl, cc-pwCVnZ for the d block, and aug-cc-pwCVnZ less its highest diffuse shell for the heavier p block, with core potentials from Cu on. The d block's outer cores and the heavier p block's d shells are correlated, and other cores are frozen. On 14 small reactions of ours, the local approximation was 0.014 eV (0.6% of their mean size) from canonical CCSD(T) on average, and at most 0.04 eV (3%), and bound every complex a little too weakly.", "charges_and_bond_orders": "Charges, Wiberg's bond orders (both in intrinsic atomic orbitals) and frontier levels are ωB97M-V's in SMD. Atoms are numbered by their lines in that point's own structure, and angles are in degrees.", "free_energies": "A free energy adds to each method's energy the zero-point and thermal terms of a rigid rotor and harmonic oscillator, with Grimme's free-rotor entropy for soft modes, at 1 mol/L. Each state is the lowest arrangement that was found for it, with no symmetry number or entropy of conformers, so values are for one bond. Changes of conformer and of hydrogen bonds, the moves of protons away from an intermediate's centre or within the reactants' and products' complexes, and a metal's uptake of water are all taken to be fast.", "barriers_and_rates": "The barrier is the largest rise in free energy along the path, from the separate reactants, their complex, or any intermediate that is reached before that rise's top. B3LYP-D4, with estimated thermal terms, judges which minima off the path are so reached. But where such a minimum seemed deep enough to raise the barrier, and its way in lay within about 30 kJ/mol of that top, ωB97M-V at 25 °C settles it for all methods. Every method's barrier is along the path that is lowest by ωB97M-V, which needn't be its own lowest. Rates are Eyring's, with no tunnelling or recrossing. The continuum is that of pure water at 25 °C at every temperature, which is a rough stand-in for a hot or concentrated bath, and its own entropy is counted in the energy. Bringing molecules together costs a gas's entropy here, so a barrier from the separate reactants probably grows too fast with temperature, by roughly 15 kJ/mol in 100 K, and these rates give no reliable activation energy."}, "known_errors": "These calculations missed their check against measurements, in every method. On 31 measured rates of molecules in water, ωB97M-V's barriers are 13 kJ/mol (17%) off on average, which is over a hundredfold in rate. It orders 49 of 53 clearly different pairs of molecules' rates rightly, but its differences are about as far off as the measured ones are large. Against 19 etch rates of Si, Ge and their compounds, each taken as one site's barrier, it's 27 kJ/mol (30%) off, and orders only 16 of 21 clear pairs rightly, so it doesn't predict selectivities. Its 22 activation energies are 30 kJ/mol (51%) too low on average. No molecule tested an oxidation, fluoride's attack on Si, or any bond of Si or Ge but Si–O, and nothing tested HfO₂, ZrO₂, a low-k film or any III–V compound but AlN. For Si–N bonds, ωB97M-V's barriers are 38 kJ/mol (40%) too low on average against six etch rates of silicon nitride, and they wrongly make it faster than silica in dilute HF. In our own tests, three new searches in place of the one, with an earlier and less thorough way of following them up, moved 102 barriers by 4 kJ/mol (6%) on average, 13 of them by over 10, and by at most 26. Converging and vibrating the structures again in a triple-zeta basis on every atom moved 21 smaller cases' barriers by 1.2 kJ/mol (1.4%) on average, and by at most 4. The forces leave out the grid's response. Adding it, on a finer grid, moved 34 structures' free energies by 0.3 kJ/mol on average (0.4% of a typical barrier), and by at most 3.", "separate_reactants": {"about": "The zero of every level is the cluster alone at 1 mol/L, and the etchant together with its waters at 1 mol/L, each in the continuum.", "cluster": {"centre": "Si2", "centre's_charge": 1.91, "centre's_neighbours": [{"atoms": "Si2–N1", "group": "NH₂, which leaves", "length_ang": 1.694, "bond_order": 0.83, "charge": -1.07, "hydrogen_bonds_accepted": 0}, {"atoms": "Si2–O3", "group": "OH", "length_ang": 1.649, "bond_order": 0.73, "charge": -0.92, "hydrogen_bonds_accepted": 0, "angle_from_the_leaving_atom": 118}, {"atoms": "Si2–O4", "group": "OH", "length_ang": 1.646, "bond_order": 0.74, "charge": -0.92, "hydrogen_bonds_accepted": 0, "angle_from_the_leaving_atom": 104}, {"atoms": "Si2–O5", "group": "OH", "length_ang": 1.644, "bond_order": 0.73, "charge": -0.92, "hydrogen_bonds_accepted": 0, "angle_from_the_leaving_atom": 111}], "highest_filled_eV": -10.012, "lowest_empty_eV": 0.642}, "etchant_with_its_waters": {"molecules": "C₂H₄O₂ + 3 H₂O", "highest_filled_eV": -10.681}}, "mechanism": "associative: the centre takes a new group, and the bond breaks afterwards", "lowest_path_found": [{"point": "the reactants' complex", "molecules": "SiH₆NO₃⁺ + C₂H₃O₂⁻ + 3 H₂O", "free_energy_at_25_C_kJ_per_mol": {"ωB97M-V": 9.1, "PBE0-D3(BJ)": -3.0, "r²SCAN-D4": -5.9, "LC-ωPBE-D3(BJ)": 6.3, "ωB97M-V in C-PCM": 13.4}, "energy_without_thermal_terms_by_ωB97M-V_kJ_per_mol": -58.5, "centre": "Si2", "centre's_charge": 1.95, "centre's_neighbours": [{"atoms": "Si2–N5", "group": "NH₃, which leaves", "length_ang": 1.83, "bond_order": 0.53, "charge": -0.82, "hydrogen_bonds_accepted": 0}, {"atoms": "Si2–O1", "group": "OH", "length_ang": 1.624, "bond_order": 0.79, "charge": -0.9, "hydrogen_bonds_accepted": 0, "angle_from_the_leaving_atom": 108}, {"atoms": "Si2–O3", "group": "OH", "length_ang": 1.604, "bond_order": 0.83, "charge": -0.94, "hydrogen_bonds_accepted": 0, "angle_from_the_leaving_atom": 107}, {"atoms": "Si2–O4", "group": "OH", "length_ang": 1.608, "bond_order": 0.82, "charge": -0.95, "hydrogen_bonds_accepted": 0, "angle_from_the_leaving_atom": 104}]}, {"point": "saddle 1", "what": "Between the two ends of its descents, Si2–O9 forms.", "unstable_mode_per_cm": "35i", "that_mode_mostly_changes": ["Si2–O9"], "free_energy_at_25_C_kJ_per_mol": {"ωB97M-V": 17.6, "PBE0-D3(BJ)": 10.2, "r²SCAN-D4": 5.0, "LC-ωPBE-D3(BJ)": 16.6, "ωB97M-V in C-PCM": 19.5}, "energy_without_thermal_terms_by_ωB97M-V_kJ_per_mol": -45.1, "centre": "Si2", "centre's_charge": 1.91, "centre's_neighbours": [{"atoms": "Si2–N5", "group": "NH₃, which leaves", "length_ang": 1.822, "bond_order": 0.56, "charge": -0.8, "hydrogen_bonds_accepted": 0}, {"atoms": "Si2–O1", "group": "OH", "length_ang": 1.616, "bond_order": 0.81, "charge": -0.93, "hydrogen_bonds_accepted": 0, "angle_from_the_leaving_atom": 101}, {"atoms": "Si2–O3", "group": "OH", "length_ang": 1.618, "bond_order": 0.8, "charge": -0.92, "hydrogen_bonds_accepted": 1, "angle_from_the_leaving_atom": 102}, {"atoms": "Si2–O4", "group": "OH", "length_ang": 1.633, "bond_order": 0.77, "charge": -0.91, "hydrogen_bonds_accepted": 0, "angle_from_the_leaving_atom": 101}, {"atoms": "Si2–O9", "group": "O(C)", "length_ang": 2.84, "bond_order": 0.07, "charge": -0.68, "hydrogen_bonds_accepted": 1, "angle_from_the_leaving_atom": 171}]}, {"point": "intermediate 1", "what": "an adduct", "molecules": "SiC₂H₉NO₅ + 3 H₂O", "free_energy_at_25_C_kJ_per_mol": {"ωB97M-V": -14.9, "PBE0-D3(BJ)": -14.7, "r²SCAN-D4": -21.4, "LC-ωPBE-D3(BJ)": -14.6, "ωB97M-V in C-PCM": -7.5}, "energy_without_thermal_terms_by_ωB97M-V_kJ_per_mol": -93.8, "centre": "Si2", "centre's_charge": 1.85, "centre's_neighbours": [{"atoms": "Si2–N5", "group": "NH₃, which leaves", "length_ang": 1.946, "bond_order": 0.43, "charge": -0.77, "hydrogen_bonds_accepted": 0}, {"atoms": "Si2–O1", "group": "OH", "length_ang": 1.665, "bond_order": 0.7, "charge": -0.91, "hydrogen_bonds_accepted": 1, "angle_from_the_leaving_atom": 88}, {"atoms": "Si2–O3", "group": "OH", "length_ang": 1.664, "bond_order": 0.72, "charge": -0.92, "hydrogen_bonds_accepted": 0, "angle_from_the_leaving_atom": 87}, {"atoms": "Si2–O4", "group": "OH", "length_ang": 1.649, "bond_order": 0.74, "charge": -0.94, "hydrogen_bonds_accepted": 0, "angle_from_the_leaving_atom": 89}, {"atoms": "Si2–O6", "group": "O(C)", "length_ang": 1.851, "bond_order": 0.47, "charge": -0.64, "hydrogen_bonds_accepted": 0, "angle_from_the_leaving_atom": 176}]}, {"point": "saddle 2", "what": "Between the two ends of its descents, Si2–N5 breaks.", "unstable_mode_per_cm": "89i", "that_mode_mostly_changes": ["Si2–N5"], "free_energy_at_25_C_kJ_per_mol": {"ωB97M-V": 10.1, "PBE0-D3(BJ)": 17.7, "r²SCAN-D4": 8.1, "LC-ωPBE-D3(BJ)": 18.8, "ωB97M-V in C-PCM": 11.0}, "energy_without_thermal_terms_by_ωB97M-V_kJ_per_mol": -52.6, "centre": "Si2", "centre's_charge": 1.89, "centre's_neighbours": [{"atoms": "Si2–N5", "group": "NH₃, which leaves", "length_ang": 2.59, "bond_order": 0.17, "charge": -0.83, "hydrogen_bonds_accepted": 0}, {"atoms": "Si2–O1", "group": "OH", "length_ang": 1.625, "bond_order": 0.78, "charge": -0.93, "hydrogen_bonds_accepted": 0, "angle_from_the_leaving_atom": 82}, {"atoms": "Si2–O3", "group": "OH", "length_ang": 1.643, "bond_order": 0.75, "charge": -0.91, "hydrogen_bonds_accepted": 0, "angle_from_the_leaving_atom": 83}, {"atoms": "Si2–O4", "group": "OH", "length_ang": 1.626, "bond_order": 0.78, "charge": -0.93, "hydrogen_bonds_accepted": 0, "angle_from_the_leaving_atom": 82}, {"atoms": "Si2–O6", "group": "O(C)", "length_ang": 1.732, "bond_order": 0.55, "charge": -0.68, "hydrogen_bonds_accepted": 0, "angle_from_the_leaving_atom": 176}]}, {"point": "the products' complex", "molecules": "SiC₂H₅O₅⁻ + NH₄⁺ + 3 H₂O", "free_energy_at_25_C_kJ_per_mol": {"ωB97M-V": -14.3, "PBE0-D3(BJ)": -19.3, "r²SCAN-D4": -26.8, "LC-ωPBE-D3(BJ)": -13.2, "ωB97M-V in C-PCM": -10.4}, "energy_without_thermal_terms_by_ωB97M-V_kJ_per_mol": -81.8, "centre": "Si2", "centre's_charge": 1.89, "centre's_neighbours": [{"atoms": "Si2–N5", "group": "NH₄, which leaves", "length_ang": 3.752, "bond_order": 0, "charge": -0.62, "hydrogen_bonds_accepted": 0}, {"atoms": "Si2–O1", "group": "OH", "length_ang": 1.644, "bond_order": 0.72, "charge": -0.93, "hydrogen_bonds_accepted": 0}, {"atoms": "Si2–O3", "group": "O", "length_ang": 1.575, "bond_order": 0.99, "charge": -1.09, "hydrogen_bonds_accepted": 2}, {"atoms": "Si2–O4", "group": "OH", "length_ang": 1.64, "bond_order": 0.75, "charge": -0.94, "hydrogen_bonds_accepted": 0}, {"atoms": "Si2–O9", "group": "O(C)", "length_ang": 1.721, "bond_order": 0.55, "charge": -0.69, "hydrogen_bonds_accepted": 0}]}], "barrier": {"at_25_C_kJ_per_mol": {"ωB97M-V": 25.0, "PBE0-D3(BJ)": 32.4, "r²SCAN-D4": 29.4, "LC-ωPBE-D3(BJ)": 33.4, "ωB97M-V in C-PCM": 19.5}, "range_over_the_methods_kJ_per_mol": 13.9, "that_range_as_percent_of_ωB97M-V's_barrier": 56, "by_ωB97M-V_it_runs": "from intermediate 1 to saddle 2", "its_parts_by_ωB97M-V_kJ_per_mol": {"energy_in_a_vacuum": 24.7, "the_continuum": 16.5, "zero_point_energy": -12.5, "thermal_enthalpy": 3.0, "minus_T_times_entropy": -6.7}, "the_same_rise_by_the_structures'_B3LYP-D4_kJ_per_mol": 19.2}, "rates": [{"celsius": 25, "barrier_by_ωB97M-V_kJ_per_mol": 25.0, "log10_of_the_rate_per_second_with_1_mol_per_L_of_etchant": {"ωB97M-V": 8.4, "PBE0-D3(BJ)": 7.1, "r²SCAN-D4": 7.6, "LC-ωPBE-D3(BJ)": 6.9, "ωB97M-V in C-PCM": 9.4}}, {"celsius": 80, "barrier_by_ωB97M-V_kJ_per_mol": 28.0, "log10_of_the_rate_per_second_with_1_mol_per_L_of_etchant": {"ωB97M-V": 8.7, "PBE0-D3(BJ)": 8.2, "r²SCAN-D4": 8.7, "LC-ωPBE-D3(BJ)": 8.1, "ωB97M-V in C-PCM": 8.4}}], "ways_into_side_wells": [{"from": "the reactants' complex", "to": "an adduct", "point": "saddle 3", "what": "Between the two ends of its descents, Si2–O12 forms.", "unstable_mode_per_cm": "71i", "that_mode_mostly_changes": ["Si2–O12"], "free_energy_at_25_C_kJ_per_mol": {"ωB97M-V": 24.7, "PBE0-D3(BJ)": 21.8, "r²SCAN-D4": 13.6, "LC-ωPBE-D3(BJ)": 27.2, "ωB97M-V in C-PCM": 29.7}, "energy_without_thermal_terms_by_ωB97M-V_kJ_per_mol": -43.1, "centre": "Si2", "centre's_charge": 1.92, "centre's_neighbours": [{"atoms": "Si2–N5", "group": "NH₃, which leaves", "length_ang": 1.848, "bond_order": 0.52, "charge": -0.79, "hydrogen_bonds_accepted": 0}, {"atoms": "Si2–O1", "group": "OH", "length_ang": 1.611, "bond_order": 0.81, "charge": -0.93, "hydrogen_bonds_accepted": 0, "angle_from_the_leaving_atom": 100}, {"atoms": "Si2–O3", "group": "OH", "length_ang": 1.632, "bond_order": 0.76, "charge": -0.92, "hydrogen_bonds_accepted": 0, "angle_from_the_leaving_atom": 97}, {"atoms": "Si2–O4", "group": "OH", "length_ang": 1.601, "bond_order": 0.84, "charge": -0.95, "hydrogen_bonds_accepted": 0, "angle_from_the_leaving_atom": 103}, {"atoms": "Si2–O12", "group": "OH₂", "length_ang": 2.81, "bond_order": 0.08, "charge": -0.81, "hydrogen_bonds_accepted": 0, "angle_from_the_leaving_atom": 169}]}], "net_reaction": {"about": "That bond's reaction with the neutral reagent, between separate molecules in the continuum with no explicit water, each at 1 mol/L but for water, which is pure. Against eight measured equilibria, ωB97M-V's net reactions are 28 kJ/mol (109%) too favourable for the four in which HF replaces a borate's OH, and 6 (47%) off on average for the rest.", "smiles": "CC(=O)O + N[Si](O)(O)O >> CC(=O)O[Si](O)(O)O + N", "free_energy_at_25_C_kJ_per_mol": {"ωB97M-V": -21.1, "PBE0-D3(BJ)": -17.3, "r²SCAN-D4": -22.6, "LC-ωPBE-D3(BJ)": -17.1, "CCSD(T)": -22.3, "ωB97M-V in C-PCM": -26.8}, "energy_without_thermal_terms_by_ωB97M-V_kJ_per_mol": -26.2}, "other_saddles_or_held_points": {"about": "These are the structures' own B3LYP-D4 energies, with no thermal terms, above the reactants' complex. None is on the paths above.", "list": [{"between": ["an adduct", "an adduct"], "is_a_saddle": true, "energy_kJ_per_mol": 6.8, "changing_bonds_ang": ["O–H 1.22", "O–H 1.19"]}]}, "starts_in_the_search": 9431, "series": ["Si–NH₂, with NH₂ or OH on the centre, in which what changes is the number of OH groups on the centre", "Si(OH)₃ bound to N, in which what changes is the group that leaves", "M(OH)₃–NH₂, in which what changes is the element M", "Si(OH)₃–NH₂ with each etchant"], "structures_ang": {"the separate cluster": ["N -0.417 1.092 0.897", "Si 0.075 -0.104 -0.197", "O 1.586 -0.743 -0.027", "O -1.065 -1.280 -0.042", "O 0.206 0.508 -1.717", "H -0.840 0.843 1.788", "H 0.068 1.985 0.951", "H 1.810 -1.150 0.822", "H -0.874 -2.156 -0.409", "H -0.549 1.004 -2.066"], "the reactants' complex": ["O -3.450 2.347 0.453", "Si -2.124 1.414 0.365", "O -1.294 1.677 1.713", "O -2.465 -0.102 -0.050", "N -1.087 2.025 -1.013", "O -0.544 -1.636 -0.830", "C 0.546 -1.169 -1.286", "C 1.720 -2.112 -1.424", "O 0.716 0.051 -1.581", "O -0.091 -2.279 1.839", "O 0.819 0.298 2.280", "O 2.461 1.177 0.239", "H -4.153 2.258 -0.209", "H -0.467 1.131 1.942", "H -1.714 -0.706 -0.386", "H -0.577 2.889 -0.789", "H -0.369 1.281 -1.268", "H -0.277 -2.211 0.876", "H 1.387 -3.145 -1.591", "H 2.282 -2.085 -0.474", "H 2.397 -1.789 -2.226", "H 0.555 -2.997 1.920", "H 1.955 0.795 -0.514", "H 0.585 -0.649 2.126", "H -1.628 2.214 -1.866", "H 3.345 0.785 0.174", "H 1.473 0.540 1.581"], "saddle 1": ["O -0.104 -0.346 1.703", "Si -1.118 0.067 0.514", "O -0.531 1.034 -0.642", "O -2.150 -1.095 0.012", "N -2.245 1.184 1.411", "O 0.693 -0.189 -2.503", "C 0.828 -1.390 -2.118", "C 1.679 -2.335 -2.938", "O 0.277 -1.837 -1.066", "O -0.764 3.340 2.392", "O 1.502 -2.425 1.229", "O 0.800 3.334 0.140", "H 0.512 -1.126 1.605", "H -0.041 0.578 -1.433", "H -1.700 -1.743 -0.562", "H -2.730 0.710 2.184", "H -2.975 1.576 0.804", "H 0.398 2.505 -0.208", "H 2.126 -1.835 -3.807", "H 1.057 -3.179 -3.276", "H 2.474 -2.753 -2.300", "H -1.725 2.002 1.832", "H -0.243 3.085 3.168", "H 1.200 -3.259 1.622", "H 1.152 -2.428 0.303", "H -0.110 3.409 1.651", "H 1.735 3.120 0.281"], "intermediate 1": ["O -0.245 0.870 1.507", "Si -1.298 -0.164 0.735", "O -2.145 -1.308 1.595", "O -1.627 0.091 -0.861", "N -2.730 1.076 1.180", "O -0.008 -1.433 0.346", "C 1.288 -1.443 0.424", "C 1.947 -2.682 -0.114", "O 1.949 -0.496 0.890", "O 0.376 -0.269 -2.678", "O 0.258 3.167 -0.010", "O 2.045 1.440 -1.299", "H 0.690 0.551 1.455", "H -1.727 -2.180 1.631", "H -0.930 -0.163 -1.515", "H -3.637 0.758 0.823", "H -2.838 1.199 2.191", "H 2.216 0.854 -0.539", "H 1.473 -3.576 0.318", "H 3.023 -2.680 0.095", "H 1.783 -2.719 -1.203", "H -2.567 2.006 0.784", "H 0.792 -1.144 -2.641", "H -0.533 3.353 -0.538", "H -0.008 2.434 0.591", "H 1.431 2.119 -0.932", "H 1.022 0.338 -2.236"], "saddle 2": ["O 0.680 -1.150 -0.772", "Si -0.574 -0.205 -1.192", "O -1.364 -0.601 -2.577", "O -1.435 0.605 -0.075", "N -1.920 -2.206 -0.246", "O 0.278 1.110 -1.929", "C 1.145 1.922 -1.354", "C 1.699 2.963 -2.284", "O 1.470 1.839 -0.171", "O -1.548 -0.159 2.504", "O 1.129 0.438 2.233", "O 0.942 -2.254 1.670", "H 0.693 -1.661 0.076", "H -1.978 -1.345 -2.515", "H -1.580 0.246 0.837", "H -2.935 -2.091 -0.273", "H -1.710 -3.107 -0.680", "H 1.136 -1.351 2.014", "H 2.181 2.466 -3.140", "H 0.871 3.569 -2.683", "H 2.420 3.606 -1.766", "H -2.049 0.484 3.028", "H -1.665 -2.293 0.740", "H 1.228 0.908 1.374", "H -0.604 0.108 2.596", "H 1.779 -2.737 1.731", "H 1.714 0.894 2.856"], "the products' complex": ["O 0.990 1.283 -3.178", "Si 0.631 0.335 -1.883", "O -0.878 0.460 -1.447", "O 1.188 -1.169 -2.228", "N -1.601 1.575 0.866", "O 1.269 -0.429 1.030", "C 1.835 0.562 0.579", "C 2.767 1.424 1.377", "O 1.664 0.980 -0.667", "O 0.354 -2.828 -0.201", "O -2.137 -1.690 -0.608", "O -2.594 -0.873 1.963", "H 1.879 1.225 -3.557", "H 0.666 -2.118 0.394", "H 0.941 -1.879 -1.585", "H -2.333 2.283 0.754", "H -1.968 0.772 1.421", "H -2.484 -1.270 1.064", "H 3.732 1.506 0.853", "H 2.345 2.439 1.445", "H 2.914 1.012 2.382", "H -0.806 1.996 1.356", "H -0.599 -2.614 -0.329", "H -1.702 -0.870 -1.003", "H -2.825 -1.968 -1.231", "H -1.958 -1.341 2.525", "H -1.289 1.198 -0.090"], "saddle 3": ["O -0.349 -1.617 -1.108", "Si 0.980 -1.875 -0.235", "O 0.860 -2.909 1.022", "O 2.013 -0.667 -0.042", "N 1.880 -3.015 -1.377", "O 1.670 1.843 -0.264", "C 0.670 2.502 0.146", "C 0.656 4.003 -0.063", "O -0.340 1.974 0.708", "O -3.092 -1.072 1.215", "O -1.978 0.453 -0.806", "O -0.372 -0.542 1.836", "H -0.952 -0.829 -0.997", "H 0.464 -2.493 1.807", "H 1.787 0.331 -0.114", "H 2.072 -2.573 -2.286", "H 2.789 -3.314 -1.000", "H -3.745 -0.596 1.748", "H 1.624 4.377 -0.418", "H 0.376 4.509 0.873", "H -0.119 4.245 -0.809", "H -2.918 -0.490 0.442", "H -1.326 -0.751 1.746", "H -1.423 1.109 -0.312", "H 1.351 -3.874 -1.576", "H -0.288 0.371 1.469", "H -2.291 0.901 -1.607"]}, "run_times": ["search by a learned potential (OrbMol-v2) plus a model of solvation (27 atoms): 700 s on 32 vCPUs (AMD EPYC).", "convergence of saddles, with the descents to their ends, by B3LYP-D4 in C-PCM water, in PySCF, 4 runs (27 atoms): 482 to 748 s each on 8 vCPUs (AMD EPYC).", "relaxation of the lowest candidates by B3LYP-D4 in C-PCM water, in PySCF, 4 runs (27 atoms): 330 to 511 s each on 8 vCPUs (AMD EPYC, Intel Xeon).", "vibrations by B3LYP-D4 in C-PCM water, in PySCF, 8 runs (14 to 27 atoms): 131 to 1,027 s each on 16 vCPUs (AMD EPYC, Intel Xeon).", "def2-TZVPD single points in PySCF, in four functionals in SMD water, and in ωB97M-V also in C-PCM and a vacuum, 11 runs (4 to 27 atoms): 14 to 1,055 s each on 4 vCPUs (AMD EPYC, Intel Xeon).", "search by a learned potential (OrbMol-v2) plus a model of solvation, 3 runs (4 to 10 atoms): 14 to 237 s each on 4 vCPUs (AMD EPYC).", "relaxation of the lowest candidates by B3LYP-D4 in C-PCM water, in PySCF, 5 runs (4 to 17 atoms): 19 to 272 s each on 4 vCPUs (AMD EPYC, Intel Xeon).", "vibrations by B3LYP-D4 in C-PCM water, in PySCF, 3 runs (4 to 10 atoms): 12 to 106 s each on 4 vCPUs (AMD EPYC).", "search by a learned potential (OrbMol-v2) plus a model of solvation, 3 runs (14 to 17 atoms): 91 to 685 s each on 16 vCPUs (AMD EPYC, Intel Xeon)."]}